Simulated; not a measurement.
{"formula": "Li3In(BO3)2", "space_group": "P2_1/c", "property": "band gap under pressure", "method": {"name": "r²SCAN, from cells of slightly less and more volume with the shape and atoms relaxed, at 0 K", "program": "dft", "known_error": "In our tests of r²SCAN on nine mostly stiff crystals without moments, the gap's dE/d ln V was on average 1.0 eV from the measured one and its dE/dP 7 meV per GPa, though a soft crystal's error per GPa can be many times that."}, "notes": ["The remaining notes are on the crystal's structure and ground state.", "The gap in r²SCAN is typically 20 to 30% too narrow, by our tests."], "structure": {"cell": {"a": 5.179, "b": 8.94, "c": 11.277, "beta": 116.64}, "sites": [["Li", "4e", 0.0171, 0.0234, 0.1765], ["Li", "4e", 0.0492, 0.6591, 0.8802], ["Li", "4e", 0.4152, 0.0119, 0.5911], ["In", "4e", 0.4678, 0.6679, 0.6224], ["B", "4e", 0.0456, 0.1731, 0.3805], ["B", "4e", 0.4628, 0.1711, 0.1306], ["O", "4e", 0.1028, 0.185, 0.8468], ["O", "4e", 0.1812, 0.656, 0.0872], ["O", "4e", 0.2061, 0.0514, 0.3815], ["O", "4e", 0.3169, 0.6671, 0.4078], ["O", "4e", 0.3276, 0.0424, 0.1377], ["O", "4e", 0.3745, 0.196, 0.6638]], "relaxed_in": "r²SCAN", "starting_structure": "a measured one from the Crystallography Open Database"}, "values": {"gap_slope_with_pressure_meV_per_GPa": 54.0, "gap_slope_with_log_volume_eV": -4.53, "least_direct_gap_slope_with_log_volume_eV": -4.53, "hydrostatic_bulk_modulus_GPa": 84.0}, "ground_state": {"method": "r²SCAN", "program": "dft", "energy_above_hull_meV_per_atom": 5, "band_gap_eV": 4.27, "magnetic_order": "none"}, "notes_on_the_results": {"notes": ["With 2% less and more volume (steps of 0.02 in ln V), and the shape and atoms relaxed, the pressure changes by +1.76 and −1.59 GPa, which is a bulk modulus of 84.0 GPa. Each 1% of volume changes a by 0.21%, b by 0.21% and c by 0.43%, and the angles too.", "The r²SCAN gap changes by +92 meV when squeezed and by −90 meV when stretched, so dE/d ln V is −4.53 eV and dE/dP is 54.0 meV per GPa.", "The gap stays direct, so the least direct gap has nearly the same slope."]}, "run_times": {"this_property": ["r²SCAN relaxation in a fixed cell, 7 runs (48 atoms, 90 k-points): from 31 s (2 steps) to 49 s (5 steps) on 16 vCPUs, summing to 4.8 min.", "r²SCAN single point with band energies, 3 runs (48 atoms, 24 k-points, bands at 56 k-points): 16 to 19 s each on 16 vCPUs (AMD EPYC), summing to 52 s.", "Together these used 91 vCPU-minutes."]}}